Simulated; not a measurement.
{"step": "TiH(NH)F* → Ti(NH)F* + H*", "face": "TiN(100)", "about": "Part of a network of reactions for the thermal atomic layer deposition of TiN on itself. The slab was cut from the crystal at rev-vdW-DF2's lattice (a = 4.230 Å), and is 6.4 Å thick, with its lowest 50% of atoms held and N and Ti outermost. In rev-vdW-DF2 it had the lowest surface energy of 6 endings with the film's own formula, of 6 low-index faces that aren't polar, each in its smallest cell. In rev-vdW-DF2's tests of this slab with Cl, CO and an adatom, a finer k-mesh than the energies' moved an energy of adsorption by up to 0.03 eV (1.4%), a wider cell (where the site was the same) by 0.010 eV (0.5%), and more held layers by 0.12 eV (6.2%), where the percentages are of those energies' mean size. Its low work function can bring the program's warning of density in the vacuum, but 7.5 Å more vacuum moved the energies of NH₃, NH₂ and Br by under 0.001 eV (0.1% of their binding). Vibrations are taken on a rigid slab, so by the reduced mass the stretch of a bond to one of its N, other than H's, can be a quarter or more too low.", "method": "Plane-wave PAW DFT in our DFT code. rev-vdW-DF2 made the structures and vibrations, from starts that learned potentials proposed, and r²SCAN+rVV10, optB88-vdW and RPBE are single points on those structures. optB88-vdW is close kin to rev-vdW-DF2, so their agreement shows little, and RPBE has no dispersion, so it binds large fragments too weakly. A star marks what is adsorbed. Each fragment is alone in its cell on a clean face, where a film that grows is crowded and rough. Energies are electronic, with no zero-point energy unless they say so. The slab is Ti48N48, with its lowest 48 atoms held, in a cell of 1.07 nm² by 22.5 Å, with a dipole correction. Its k-mesh is 2×2 shifted for structures and 3×3 for energies, which are extrapolated from a Gaussian smearing of 0.2 eV. Each energy had a search for lower electronic states. rev-vdW-DF2's also tested for a magnet, and the other methods have spin only where it found one. Wavenumbers are with the slab held still, so by the reduced mass the stretch of a bond to one of its atoms is too low, by up to about half where that atom is much the lighter. Reactants and products are each at their lowest found, and apart, from runs that aren't among those timed here. Atoms count as bonded within 1.22 times the sum of their covalent radii plus 0.1 Å, and hollows of different stacking aren't told apart.", "search": "The learned potential PET-MAD began 18 scans and 40 guesses with the bonds half made, and refined the lowest, which it also tried at 24 other places. Another learned potential climbed from 32 copies of the lowest tops. DFT tried 3 of the lowest paths, and a lower one may exist. Moves between sites and conformers are taken to be faster than the step. One calculator jumped between all these structures, which is the likely cause of any warning on its trajectory's energy.", "known_errors": ["Against 15 barriers of small molecules on Ru, Rh, Ir and NiAl, derived from measurements (three are those of functionals that match molecular beams, one of them RPBE), the mean absolute error was 0.41 eV (46% of the mean size) in rev-vdW-DF2, 0.50 (55%) in r²SCAN+rVV10, 0.35 (39%) in optB88-vdW and 0.16 (18%) in RPBE. On average rev-vdW-DF2 put the 7 from the gas 0.56 eV (77%) too low, the 5 splittings on the surface 0.29 eV (31%) too low and the 3 recombinations 0.28 eV (22%) too high. In rev-vdW-DF2, 29 differences between them of over 0.2 eV (0.87 on average) were 58% off, and 86% had the right sign. So rev-vdW-DF2 missed our pass mark (0.2 eV and 25%, with differences under 50% off and 85% right in sign). RPBE met it. Trends between faces are barely tested. No measured case had a halogen, a precursor or a large ligand, or was on Mo or a silicide.", "In all 26 whole reactions that were checked against tabulated enthalpies (of metal halides, carbonyls and RuO₄), all four methods put the way from the gaseous precursor to the film too far uphill, by a mean 1.6 to 1.9 eV a molecule (47% to 57% of the mean size). Their spread doesn't show this error, and how it's shared among the steps is unknown.", "A random 162 steps were searched again on PET-MAD alone, about three times as hard and from another seed. In rev-vdW-DF2 its top was over 0.1 eV lower (about 14% of a typical barrier) in 24, and that much higher in 11. Only 10 of the lower ones were converged saddles that lead to the products, and those were at most 0.5 eV lower.", "As a test of the program alone, VASP made r²SCAN+rVV10 single points on the same structures for 1099 steps of smaller fragments without spin. Its barriers differed from our DFT code's by a mean 0.004 eV (0.6% of their mean size), and by at most 0.03."], "outcome": "The top is a saddle that was converged on DFT's forces, with a negative curvature along its mode. DFT relaxations from its two sides gave the structures before and after it. Those could stop at 0.05 eV/Å, so either may be a shelf and no true minimum.", "top_above_the_reactants_eV": {"rev-vdW-DF2": 1.45, "r²SCAN+rVV10": 1.45, "optB88-vdW": 1.43, "RPBE": 1.51, "range": "0.08 eV, 5% of their mean size (0.02 eV without RPBE)"}, "reaction_energy_eV": {"rev-vdW-DF2": 1.04, "r²SCAN+rVV10": 0.96, "optB88-vdW": 0.98, "RPBE": 1.03, "range": "0.08 eV, 8% of their mean size (0.08 eV without RPBE)", "signs": "agree"}, "rates": {"about": "By transition-state theory, at kT/h over the highest in free energy of the top and the two sides, with no tunnelling, diffusion or count of equivalent paths. Where two fragments meet, a constant is per site, and is to be multiplied by both coverages. The adsorbate's atoms vibrate harmonically on a rigid slab, with imaginary modes and those under 50 cm⁻¹ raised to that, which understates the entropy of what is loosely bound.", "°C": [200, 300, 400], "forward": {"rev-vdW-DF2_zero_point_change_to_the_top_eV": -0.08, "rev-vdW-DF2_prefactor_over_the_top_at_300_°C_per_s": "8.9e+12", "log10_rate_constant_per_s": {"rev-vdW-DF2": [-1.7, 0.9, 2.8], "r²SCAN+rVV10": [-1.7, 0.9, 2.7], "optB88-vdW": [-1.4, 1.1, 3.0], "RPBE": [-2.4, 0.4, 2.3], "range": [1.0, 0.7, 0.7], "range_without_RPBE": [0.3, 0.2, 0.3]}}, "backward": {"rev-vdW-DF2_zero_point_change_to_the_top_eV": -0.04, "rev-vdW-DF2_prefactor_over_the_top_at_300_°C_per_s": "6.7e+12", "log10_rate_constant_per_s": {"rev-vdW-DF2": [8.9, 9.6, 10.1], "r²SCAN+rVV10": [7.9, 8.8, 9.4], "optB88-vdW": [8.5, 9.3, 9.8], "RPBE": [8.0, 8.9, 9.5], "range": [1.0, 0.8, 0.7], "range_without_RPBE": [1.0, 0.8, 0.7]}}}, "in_rev-vdW-DF2": {"apart": {"TiH(NH)F*": "Ti to 1 N and 4 Ti; F to 1 Ti; H to 1 Ti; N to 1 Ti", "Ti(NH)F*": "Ti to 1 N and 4 Ti; F to 1 Ti; N to 1 Ti", "H*": "H to 1 Ti"}, "along_the_path": {"before": {"eV_against_the_top_on_the_structures_mesh": -1.48, "parting_Ti1–H3_Å": 1.78, "bonded": "Ti to 1 N and 4 Ti; F to 1 Ti; H to 1 Ti; N to 1 Ti"}, "top": {"eV_against_the_top_on_the_structures_mesh": 0.0, "parting_Ti1–H3_Å": 3.51, "bonded": "Ti to 1 N and 4 Ti; F to 1 Ti; H to 1 Ti; N to 1 Ti"}, "after": {"eV_against_the_top_on_the_structures_mesh": -0.32, "parting_Ti1–H3_Å": 4.74, "bonded": "Ti to 1 N and 4 Ti; F to 1 Ti; H to 1 Ti; N to 1 Ti"}}, "at_the_top": {"bonds_to_the_slab_Å": {"Ti1–N(s)": [1.88], "Ti1–Ti(s)": [2.83, 2.92, 2.92, 3.0], "F2–Ti(s)": [2.18], "H3–Ti(s)": [1.96], "N4–Ti(s)": [2.06]}, "own_bonds_Å": {"Ti1–F2": 1.95, "Ti1–N4": 1.85, "N4–H5": 1.02}, "bader_charge_e": -0.79, "bader_charges_e": {"Ti1": 1.45, "F2": -0.77, "H3": -0.47, "N4": -1.36, "H5": 0.35}, "work_function_eV": {"clean": 3.17, "with_it": 3.73}, "d_band_centre_of_the_bonded_atoms_when_clean_eV": 0.79, "largest_move_of_a_slab_atom_Å": 0.26, "wavenumbers_cm-1": "251i 91 141 155 161 218 316 384 469 510 596 713 791 995 3434", "structure_Å": "Ti1 0.00 0.00 1.87; F2 -1.88 -0.45 2.11; H3 -1.81 2.99 1.51; N4 1.80 0.33 2.13; H5 2.60 0.43 2.76; Ti(s) -0.47 2.18 -0.01; Ti(s) 2.18 0.42 0.10; Ti(s) -2.13 -0.48 -0.06; Ti(s) 0.48 -2.21 -0.11; N(s) 0.03 -0.02 -0.01; Ti(s) -2.83 3.68 -0.01"}}, "run_times": ["a search for a fragment's poses with the learned potential PET-MAD (101 atoms): 405 s on 16 vCPUs (AMD EPYC).", "a search for a step's saddles with the learned potential PET-MAD (101 atoms): 1,150 s on 16 vCPUs (Intel Xeon).", "rev-vdW-DF2 search for a saddle and its ends in our DFT code, with the learned potential PET-MAD choosing the steps, 2 runs (101 atoms): 686 to 839 s each on 16 vCPUs (AMD EPYC, Intel Xeon).", "rev-vdW-DF2 relaxation of a slab in our DFT code (96 atoms): 72 s on 16 vCPUs (Intel Xeon).", "rev-vdW-DF2 single point on a slab in our DFT code, with a search for lower electronic states, 3 runs (96 to 101 atoms): 50 to 331 s each on 16 vCPUs (AMD EPYC, Intel Xeon).", "r²SCAN+rVV10 single point on a slab in our DFT code, with a search for lower electronic states, 2 runs (96 to 101 atoms): 131 to 246 s each on 16 vCPUs (AMD EPYC).", "optB88-vdW single point on a slab in our DFT code, with a search for lower electronic states, 2 runs (96 to 101 atoms): 105 to 112 s each on 16 vCPUs (Intel Xeon).", "RPBE single point on a slab in our DFT code, with a search for lower electronic states, 2 runs (96 to 101 atoms): 47 to 57 s each on 16 vCPUs (AMD EPYC, Intel Xeon).", "searches for saddles and their ends with a learned potential, and not DFT (101 atoms): 22 s on one shared H100.", "rev-vdW-DF2 force constants of an adsorbate by finite differences in our DFT code (101 atoms): 963 s on 16 vCPUs (Intel Xeon)."]}